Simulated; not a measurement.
{"formula": "K2MnO4", "space_group": "Pnma", "property": "dielectric response", "method": {"name": "PBEsol+U (U = 3.9 eV on Mn) perturbation theory, at 0 K, in its magnetic order", "program": "dft", "known_error": "In our tests of PBEsol on magnetic insulators, nearly all with a U, the electronic permittivity was typically 17% above the measured one (17 crystals, whose mean errors ran from 5 to 40%), and the static one typically 15% off, mostly too high, and at worst by about 43% (19, many measured at room temperature)."}, "notes": ["The remaining notes are on the crystal's structure and ground state.", "In our tests on oxides, the gap in r²SCAN with a U missed measured ones by 0.5 eV on average, and was about as often too wide as too narrow.", "r²SCAN+U can choose the wrong magnetic order, or give one to a crystal that really has none."], "caution": "Some of these results are doubtful; see the notes after them.", "structure": {"cell": {"a": 7.628, "b": 5.812, "c": 10.321}, "sites": [["K", "4c", 0.0145, 0.25, 0.1965], ["K", "4c", 0.3377, 0.25, 0.9133], ["Mn", "4c", 0.2708, 0.25, 0.5785], ["O", "4c", 0.2038, 0.25, 0.427], ["O", "4c", 0.4848, 0.25, 0.5818], ["O", "8d", 0.1919, 0.0218, 0.6513]], "relaxed_in": "r²SCAN+U (U = 1.7 eV on Mn)", "starting_structure": "a calculated one from the Materials Project"}, "values": {"static_permittivity": null, "electronic_permittivity": null, "ionic_permittivity": null, "refractive_index": null, "principal_refractive_indices": null, "birefringence": null, "reflectance_below_the_gap": null, "electronic_polarisability_Å3_per_formula_unit": null, "static_permittivity_tensor": null, "electronic_permittivity_tensor": null, "born_charges_e": null, "infrared_active_frequencies_cm-1": null, "permittivity_that_each_adds": null, "other_optical_frequencies_cm-1": null, "highest_polar_longitudinal_frequency_cm-1": null}, "ground_state": {"method": "r²SCAN+U", "program": "dft", "energy_above_hull_meV_per_atom": 0, "magnetic_order": "ferromagnetic", "kind_of_order_is_decided_in_this_method": false}, "notes_on_the_results": {"notes": ["In r²SCAN+U the gap is under 0.3 eV, so the crystal was relaxed again in PBEsol+U, with a U of 3.9 eV on Mn. These results are for that crystal, and the structure that is given is the one from which it began. The new cell is 0.4% smaller, and its gap on the k-mesh is 0.19 eV.", "The numbers that follow are only as calculated, and are too unsure to count as results. In PBEsol+U the least direct gap is only 0.19 eV, under our limit of 0.3 eV, below which the response to a field may not be converged.", "Electronic permittivity ε∞, with the ions held: 3.37 along a, 3.85 along b and 3.19 along c, with a mean of 3.47. Well below the gap and above the vibrations, the mean gives a refractive index of 1.863, and the birefringence is 0.177. The least direct gap is only 0.19 eV in PBEsol+U, whose gaps are usually too narrow, so the electronic permittivity and the figures that grow with it may be too large. In our tests r²SCAN's ε∞ was 7% above measurement in GaAs, but 29% in Cu₂O, whose band edge has d states.", "Born charges in e, as means over directions: K1 +1.34, K2 +1.21 (principal values +1.07, +1.12 and +1.43), Mn +2.86 (principal values +1.84, +2.89 and +3.84), O1 −1.14 (principal values −2.23, −0.65 and −0.53), O2 −1.41 (principal values −2.45, −1.23 and −0.56), O3 −1.43 (principal values −2.76, −0.89 and −0.63).", "The static permittivity is too unsure to count as a result. A vibration at Γ is imaginary, at 116i cm⁻¹, so in PBEsol+U the crystal would distort, unless zero-point motion or heat holds it. The ions' response holds only at a minimum. Moving the atoms along the vibration at 116i cm⁻¹ would lower the space group to P2_1/c. From the electrons and the real vibrations alone, the static permittivity would be 7.00 along a, 9.13 along b and 9.05 along c, with a mean of 8.39. That leaves out a polar vibration that came out imaginary or at zero, so a real crystal's value may be far higher for a field along that vibration's dipole.", "Optical vibrations at Γ, without the longitudinal shift, run from 116i to 934 cm⁻¹, and number 81. Other imaginary ones lie at 86i and 52i cm⁻¹. The lowest optical vibration's kinetic energy is 85% O and 11% Mn, and the highest one's 69% O and 31% Mn. With the field that a long polar wave brings, the highest frequency in any direction is 946 cm⁻¹.", "By site, the lowest vibration's kinetic energy is 82% O3 and 11% Mn.", "The remaining notes are on the crystal's structure and ground state.", "The magnetic order is undecided, since the lowest states are too close to rank with confidence.", "The gap depends on the order: in r²SCAN+U and on the same k-points, another state, with opposed spins and no net moment, has a gap that is 0.20 eV wider."]}, "run_times": {"this_property": ["PBEsol+U single point, 2 runs (28 atoms, 24 k-points, spin-polarised): 25 to 28 s each on 4 vCPUs (AMD EPYC).", "PBEsol+U single point, 2 runs (28 atoms, spin-polarised): 20 s (90 k-points) and 22 s (96 k-points) on 16 vCPUs (AMD EPYC).", "PBEsol+U search for the lowest filling of the orbitals (28 atoms, 8 k-points, spin-polarised, light settings): 7.4 min on 4 vCPUs (AMD EPYC).", "PBEsol+U relaxation (28 atoms, 54 k-points, spin-polarised, 6 steps): 26 s on 16 vCPUs (AMD EPYC).", "PBEsol+U single point with band energies, 2 runs (28 atoms, 90 k-points, spin-polarised): 19 s (bands at 4 k-points) and 36 s (bands at 80 k-points) on 16 vCPUs (AMD EPYC).", "PBEsol+U DFPT Γ-point phonons, permittivity and Born charges with their ground state (28 atoms, 90 k-points, 360-point k-mesh for the field's response in a reduced basis, spin-polarised): 72 min on 32 vCPUs (AMD EPYC).", "Together these used 40 vCPU-hours."]}}